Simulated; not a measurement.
{"what": "The least recoil energy that knocks HCl off a surface, as in sputtering and in the ion step of plasma atomic layer etching", "surface": "a rearranged form of amorphous SiO₂ with OH, then modified (added HCl: 1 in the cell, or 0.7 per nm²)", "kick": "It's given to the group HCl, led by its Cl, along the outward normal.", "series": "Other records change the material, its ending, the modifier, its coverage, the kicked atoms or the angle.", "method": "Born–Oppenheimer molecular dynamics in plane-wave PAW DFT, with r²SCAN in VASP, a cutoff of 400 eV and no dipole correction. It has Γ alone, Gaussian smearing of 0.08 eV, whose free energy it follows, and the PAW files Cl, H, O and Si.", "search": "The kicked atoms are given one common velocity, and the rest start still, at 0 K. Velocity Verlet moves them on VASP's forces, with no thermostat and a time step that keeps each move under about 0.1 Å. As bonds stretch, the electrons are solved again from spin-polarised starts, and a lower state is taken. A trial near the threshold then goes back to about where that state became the lower. The energy that it still gains is added to the outward motion of the kicked atoms and their ligands. A trial ends once the leading atom has turned back, or has come clear, with whatever it carries, by 2.5 Å more than the covalent radii's sum and at least 4 Å, or by 0.8 Å less once it's over the whole slab and pulled by under 0.2 eV/Å. One that does neither in 1.6 ps or 700 steps, or that nears the slab's next image, counts as not leaving. One that is clear counts as leaving if it has energy to spare. That is its kinetic energy along the normal, less the binding that remains and the numerical drift of the total energy, of which a hot molecule, or one with atoms that weren't kicked, is charged only its rise's share. The binding comes from the slab and the fragment calculated apart, each neutral and as it stands. Kicks are tried until one that takes it off and one that doesn't lie within 6%. That assumes that a stronger kick never does less, which can fail where the atom runs into others or can take them with it. Where that seemed likely, a weaker kick was tried too.", "limits": "This is one site and one direction, and counts only the first flight. What leaves is taken to be neutral, and the electrons stay in their lowest state that was found. Their total spin is free to change, which a real flight may be too quick for, and would then cost more. There are no vibrations, which would spread the threshold, and no spin–orbit coupling, which would lower it for a heavy open-shell atom. It isn't the ion energy at which sputtering begins, since an ion passes on only part of its energy, and that has to be turned outwards.", "check_against_measurements": "Three thresholds in r²SCAN were checked against electron-beam damage. A threshold's largest part is the energy to free an atom, which was checked by 24 elements' cohesive energies, without zero-point or spin–orbit terms. In r²SCAN those are a mean of 0.36 eV (6%) off, and the differences between elements 0.51 eV (25%), of which 94% have the right sign. The three thresholds meet the marks that were set beforehand, and those differences miss theirs, of 20%. Neither check has a surface of this sort, so it's unchecked.", "slab": "ClH₁₃O₆₀Si₂₉, over 145 Å². The slab was cut from a glass that the learned potential PET-MAD-S 1.6 quenched from the melt, and that r²SCAN+rVV10 relaxed to zero stress. Its lower part is held, and the cut bonds there are capped with H or OH. That potential chose which silanols to condense, and annealed the top, and r²SCAN+rVV10 then chose among several forms. This is one patch of 1.5 nm² of one glass, whose sites differ from each other and from other patches'. It has strained small rings, and hollows about 5 Å deep. All that, and any count in its name, describes the surface as it was first made. A further search with nothing added, on learned potentials and then in DFT, found a rearranged form, which is the start here. Its energy against the first, in eV a cell, is -1.62 in r²SCAN+rVV10, -2.00 in RPBE and -1.62 in rev-vdW-DF2. Back bonds broken: 3 Si–O. New ones: 2 Si–O. A real surface needn't have this form. The modified layer is the lowest, in r²SCAN+rVV10 in our DFT code, of those that learned potentials proposed after 3,360 trial structures. A plasma leaves a layer that is less ordered, and often thicker. Its lattice is r²SCAN+rVV10's, from our DFT code. Its free atoms were relaxed in r²SCAN in VASP, to a largest force of 0.04 eV/Å.", "threshold_in_r²SCAN": {"eV": 0.49, "between_eV": [0.4746, 0.5007], "found": "where the spare energy vanishes, by interpolation", "the_Cl_leaves_just_above_it_as": "HCl", "ratio_to_the_frozen_removal_energy": 1.01}, "the_kicked_atoms": {"about": "In r²SCAN, before the kick. Bonds are judged by distance, up to 1.25 times the covalent radii's sum, but none is counted between a compound's cations, and only one for an H on a non-metal. Bader's charges scatter by about 0.1 e between like atoms.", "kicked_mass_Da": 36.5, "depth_of_the_Cl_under_the_highest_atom_Å": 0.22, "bonds_to_the_rest_Å": "none", "bonds_within_the_group_Å": {"Cl–H": [1.32]}, "nearest_contact": "H–O, at 1.73 Å. With no bond by that rule, it may still be held by its charge or by hydrogen bonds.", "Bader_charges_e": {"the_kicked_Cl": -0.47, "the_whole_group": -0.02}, "the_slab's_gap_on_these_k_points_eV": 6.5}, "frozen_removal_energy": {"about": "The energy to take the kicked atoms far away with every atom frozen, theirs and the slab's, as single points on the r²SCAN structure. The slab and the free atoms are each neutral, and each the lowest that a few starting spins led to. The other methods start from r²SCAN's electronic states, and only rVV10 has long-range dispersion. Nothing relaxes, so it's more than a desorption energy.", "eV": {"r²SCAN": 0.49, "r²SCAN+rVV10": 0.58, "PBEsol": 0.54, "RPBE": 0.29, "HSE06": 0.43}, "the_methods": "agree that it costs energy", "spread_eV": 0.29, "spread_%_of_r²SCAN's": 60.0, "moments_in_r²SCAN_μB": {"free HCl": 0, "the slab that is left": 0.0}}, "trials_in_r²SCAN": [{"kick_eV": 0.4746, "outcome": "HCl comes clear, but would fall back", "after_fs": 246, "steps_calculated": 164, "highest_rise_of_the_group's_centre_Å": 2.83, "kinetic_energy_along_the_normal_eV": 0.08, "binding_that_remains_eV": 0.11, "spare_eV": -0.02, "drift_of_the_total_energy_%_of_the_kick": -1.8}, {"kick_eV": 0.5007, "outcome": "HCl leaves", "after_fs": 225, "steps_calculated": 150, "highest_rise_of_the_group's_centre_Å": 2.78, "kinetic_energy_along_the_normal_eV": 0.12, "binding_that_remains_eV": 0.11, "spare_eV": 0.01, "drift_of_the_total_energy_%_of_the_kick": -0.9}, {"kick_eV": 0.5891, "outcome": "HCl leaves", "after_fs": 187, "steps_calculated": 125, "highest_rise_of_the_group's_centre_Å": 2.71, "kinetic_energy_along_the_normal_eV": 0.22, "binding_that_remains_eV": 0.12, "spare_eV": 0.11, "drift_of_the_total_energy_%_of_the_kick": -0.5}, {"kick_eV": 0.9818, "outcome": "HCl leaves", "after_fs": 126, "steps_calculated": 84, "highest_rise_of_the_group's_centre_Å": 2.61, "kinetic_energy_along_the_normal_eV": 0.64, "binding_that_remains_eV": 0.11, "spare_eV": 0.52, "drift_of_the_total_energy_%_of_the_kick": 1.0}], "the_slowest_flight_that_left": {"about": "In r²SCAN, after the kick of 0.5007 eV. The rise, the kinetic energy and the pull are along the normal, for the centre of mass of the kicked atoms with any ligands that hung on them, less any that have broken away. Their moment is that within the PAW spheres, which hold only part of it.", "columns": ["fs", "rise_Å", "kinetic_energy_eV", "the_cell's_potential_energy_eV", "pull_back_eV_per_Å", "moment_μB"], "rows": [[31.3, 0.51, 0.47, 0.02, 0.1, 0.0], [64.3, 1.01, 0.41, 0.07, 0.15, 0.0], [100.3, 1.51, 0.32, 0.15, 0.19, 0.0], [142.3, 2.02, 0.23, 0.23, 0.18, 0.0], [191.8, 2.51, 0.15, 0.29, 0.13, 0.0]], "hardest_pull_eV_per_Å": 0.2, "at_a_rise_of_Å": 1.47, "as_HCl_comes_clear": {"angle_from_the_normal_deg": 31, "kinetic_energy_of_its_sideways_motion_eV": 0.04, "kinetic_energy_of_its_rotation_and_vibration_eV": 0.0, "kinetic_energy_of_the_slab_eV": 0.01, "largest_move_of_an_atom_of_the_slab_Å": 0.51}}, "tests_of_the_method": {"The frozen removal energy in r²SCAN on a shifted 2×2 mesh": {"eV": 0.49, "difference_eV": 0.0, "difference_%": 0.2}}, "structure": {"about": "In Å, with atoms counted from 0.", "cell": [[12.048, 0.0, 0.0], [-0.184, 12.041, 0.0], [0.0, 0.0, 24.9]], "symbols": ["O", "Si", "Si", "Si", "O", "Si", "O", "O", "O", "O", "O", "O", "O", "O", "O", "O", "Si", "Si", "Si", "Si", "Si", "O", "O", "O", "O", "O", "H", "H", "O", "O", "H", "H", "H", "H", "Si", "Si", "O", "O", "O", "O", "O", "Si", "O", "O", "O", "O", "Si", "Si", "O", "Si", "Si", "O", "O", "O", "Si", "O", "O", "Si", "O", "O", "Si", "O", "Si", "Si", "Si", "O", "Si", "O", "O", "O", "O", "O", "O", "O", "O", "H", "O", "O", "Si", "O", "O", "Si", "Si", "O", "O", "Si", "O", "Si", "Si", "O", "O", "O", "O", "O", "O", "O", "Cl", "H", "H", "H", "H", "H", "H"], "positions": [[8.161, 3.645, 3.092], [6.606, 3.958, 3.436], [6.571, 8.685, 3.449], [0.771, 0.764, 3.654], [7.192, 10.182, 3.744], [9.444, 3.98, 4.027], [5.076, 8.57, 4.086], [7.549, 7.546, 4.092], [5.941, 2.668, 4.148], [2.237, 0.405, 4.21], [6.488, 5.182, 4.481], [9.145, 0.083, 4.704], [11.695, 0.874, 4.784], [9.067, 5.368, 4.81], [3.884, 10.753, 4.875], [9.703, 2.679, 4.951], [7.654, 6.183, 4.968], [7.948, 10.878, 5.0], [10.2, 1.178, 5.301], [4.285, 9.267, 5.312], [3.326, 0.06, 5.346], [8.806, 9.659, 5.647], [2.968, 8.441, 5.835], [6.863, 11.426, 6.101], [5.329, 9.28, 6.562], [2.308, 11.819, 6.685], [5.891, 4.253, 2.189], [6.495, 8.504, 2.0], [0.771, 2.226, 2.933], [0.269, 11.59, 2.618], [10.634, 4.226, 3.212], [2.94, 4.14, 3.884], [1.397, 2.37, 2.221], [11.44, 11.547, 2.236], [2.84, 4.261, 5.329], [5.248, 2.553, 5.592], [4.426, 1.182, 5.63], [2.698, 5.84, 5.58], [4.242, 3.753, 5.956], [1.642, 3.425, 6.057], [7.46, 6.442, 6.534], [2.973, 7.022, 6.619], [6.452, 2.632, 6.628], [10.241, 1.139, 6.937], [4.449, 6.911, 7.304], [11.492, 3.354, 7.54], [1.059, 3.206, 7.562], [7.009, 11.565, 7.718], [8.818, 3.279, 7.655], [10.202, 2.459, 7.899], [7.39, 2.552, 7.897], [1.835, 6.962, 7.749], [7.72, 0.988, 8.169], [8.127, 10.462, 8.104], [2.077, 0.228, 8.181], [1.444, 1.735, 8.125], [0.836, 11.166, 8.731], [11.452, 10.428, 9.002], [5.607, 11.405, 8.508], [3.218, 12.352, 9.119], [1.417, 5.952, 8.943], [11.93, 6.334, 9.299], [4.661, 11.935, 9.727], [9.548, 2.714, 10.853], [2.052, 7.302, 11.481], [5.563, 1.134, 10.499], [11.436, 7.483, 10.352], [2.327, 6.255, 10.252], [2.704, 8.753, 11.135], [11.533, 8.963, 9.704], [1.614, 4.406, 8.505], [10.507, 2.367, 12.097], [4.462, 10.738, 10.801], [2.799, 6.786, 12.818], [10.573, 11.34, 10.009], [10.371, 12.253, 9.747], [8.051, 2.096, 11.063], [10.203, 2.056, 9.485], [9.231, 9.616, 7.241], [10.704, 10.201, 7.558], [9.175, 8.075, 7.72], [5.206, 8.251, 7.85], [7.93, 7.068, 7.933], [6.644, 7.892, 8.476], [4.306, 8.863, 9.036], [4.19, 9.149, 10.625], [9.958, 7.001, 10.822], [8.884, 5.809, 10.521], [6.519, 2.432, 10.623], [7.594, 5.919, 11.523], [5.27, 8.247, 11.465], [5.852, 3.474, 11.685], [8.369, 5.95, 8.992], [6.623, 3.172, 9.176], [9.496, 4.328, 10.727], [0.436, 7.46, 11.606], [3.01, 3.552, 12.768], [6.34, 4.314, 11.79], [2.819, 5.827, 12.984], [10.732, 1.452, 12.297], [4.875, 7.816, 12.238], [4.231, 3.529, 12.275], [7.041, 6.714, 11.445]], "held_atoms": [0, 1, 2, 3, 4, 5, 6, 7, 8, 9, 10, 11, 12, 13, 14, 15, 16, 17, 18, 19, 20, 21, 22, 23, 24, 25, 26, 27, 28, 29, 30, 31, 32, 33], "kicked_atoms": [96, 101], "direction_of_the_kick": [0, 0, 1], "moves_of_over_0.2_Å_by_the_end_of_the_trial_at_0.5007_eV": {"Cl 96": [0.62, 0.27, 2.8], "H 98": [-0.37, 0.07, 0.35], "H 100": [0.28, 0.18, 0.08], "H 101": [0.14, -0.16, 2.34]}}, "run_times": ["r²SCAN relaxation in VASP (103 atoms): 556 s on 32 vCPUs (Intel Xeon).", "single point in VASP (r²SCAN), 8 runs (101 to 103 atoms): 52 to 188 s each on 32 vCPUs (AMD EPYC, Intel Xeon).", "single points of a free atom or molecule in VASP, in several spin states (r²SCAN), 5 runs (2 atoms): 48 to 76 s each on 16 vCPUs (AMD EPYC).", "a leg of a r²SCAN trajectory in VASP, 4 runs (103 atoms): 1,515 to 2,332 s each on 32 vCPUs (AMD EPYC).", "single points in VASP (r²SCAN, r²SCAN+rVV10, PBEsol, RPBE), 2 runs (101 to 103 atoms): 136 to 138 s each on 32 vCPUs (AMD EPYC).", "single points of a free atom or molecule in VASP, in several spin states (r²SCAN, r²SCAN+rVV10, PBEsol, RPBE) (2 atoms): 69 s on 16 vCPUs (AMD EPYC).", "r²SCAN single point in VASP, with Bader's charges by critic2 (103 atoms): 129 s on 32 vCPUs (AMD EPYC).", "single points in VASP (r²SCAN, HSE06), 2 runs (101 to 103 atoms): 324 to 363 s each on 32 vCPUs (AMD EPYC).", "single points of a free atom or molecule in VASP, in several spin states (r²SCAN, HSE06) (2 atoms): 128 s on 16 vCPUs (Intel Xeon)."]}